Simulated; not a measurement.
{"conductor": "Ni2Si (δ phase)", "space_group": "Pnma (62)", "shape": "a free-standing wire along [010]", "atoms_in_the_bare_cut's_repeat": "Ni12Si6", "nominal_diameter_nm_at_r²SCAN's_lattice": 0.81, "series": ["The wires of Ni2Si (δ phase) along [010]", "Conductors' bare wires of about 0.8 nm in diameter"], "about": "The ballistic conductance counts the channels that are open along the current, with the atoms at rest. It's the most that this perfect periodic structure could pass, with ideal contacts, and isn't a resistivity: a real line conducts far less once it's longer than a mean free path, and roughness can scatter its surface's states most.", "method": "Plane-wave PAW DFT in VASP, in r²SCAN, PBEsol and RPBE, at 450 eV, with the datasets Si and Ni, about 11 Å of vacuum and no dipole correction. The structure is r²SCAN's, and in PBEsol and RPBE it's scaled evenly to that method's own bulk volume, without being relaxed again. The self-consistent run, which gives the work function, has a Gaussian smearing of 0.06 eV, and k-points that span 60 Å or more. In its fixed potential we took the bands and their slopes at 47 k-points in r²SCAN, on a mesh that is 3 times as fine near the Fermi level. Our own script then continued each level linearly across its cell of that mesh, found the chemical potential at 300 K, and averaged the number of open channels over the electrons' energies. The bulk's values are calculated likewise, along the same direction. The nominal diameter and cross-section are those of a cylinder that holds the conductor's atoms at the bulk's mean volume for an atom. The excess energy is at 0 K, over as much of the bulk crystal as its atoms make. 1 fΩ m² is 10⁻¹⁵ Ω m², and one quantum is 77.5 µS.", "structure_found_by": "Of the round cuts of about this diameter through the crystal, we took the one that breaks the fewest bonds for its girth and keeps near the formula, by a count of bonds and not by DFT. It keeps r²SCAN's bulk lattice along its axis, in the shortest repeat. PBEsol relaxed all its atoms, both as cut and from a shaken start with no symmetry. The shaken one ended no lower, to within 7 meV, so r²SCAN then relaxed the other. Longer repeats and other packings weren't searched, so it needn't be the lowest form, and a real wire might reconstruct or break up. r²SCAN's relaxation has 0.1 eV of smearing, and k-points that span 80 Å or more. With those it also tried a start with parallel moments and one with mixed signs. No moment of 0.1 μB stayed that lowers the cell by 3 meV, so the final runs start with no spin. r²SCAN was also searched again with its final run's settings, from parallel and mixed moments, and the lowest settled state is taken if it's over 3 meV lower, in that method alone and with no further relaxation.", "tests": "Our sums gave free electrons' exact conductance within 1% in one, two and three dimensions, but they can miscount at a node or a small gap, usually upwards, unless the mesh there is very fine. Several metals' bulk conductances are within about 1% of those that a second code, our DFT code, gave by another method, and CoSi's and CuAl2's within 3%. A finer mesh moved most tested bulks' by at most about 1%. In six wires, of Cu, Ru, Mo, NiAl, CoSi and NbAs, a cutoff of 600 eV, 5 Å more vacuum or denser k-points in the self-consistent run moved r²SCAN's conductance by at most 1.3%, its excess energy by 0.2% and its work function by 0.09 eV (2%). Two other settings matter more. ", "lab_check": "The conductance hasn't been checked against measurements. The work functions missed our check, on 24 clean faces of ten elements, in films of 1.5 nm or more, against Derry, Kern and Worth's recommended values (as arXiv:1902.07811 quotes them). On average r²SCAN's were 0.28 eV (5.9%) off, PBEsol's 0.20 eV (4.2%) and RPBE's 0.41 eV (8.7%), mostly too low, where our mark was 5%. Their changes between faces were 38 to 43% off, against a mark of 35%, though about 89% had the right sign.", "doubts": ["Some of these results are doubtful; see the notes after them."], "results": {"r²SCAN": {"ballistic_conductance_along": {"[010]": {"in_quanta_of_2e2_over_h": 4.45, "per_area_of_the_cross_section_per_fOhm_m2": 0.664, "the_bulk's_per_fOhm_m2": 0.651, "over_the_bulk's": 1.02, "quanta_with_the_chemical_potential_shifted_by_eV": {"-0.2": 4.49, "-0.1": 4.26, "+0.1": 4.53, "+0.2": 4.09}, "conductivity_over_the_bulk's_if_all_states_had_one_lifetime": 0.913}}, "density_of_states_at_the_chemical_potential_per_eV_and_atom_of_the_conductor": 0.52, "the_bulk's_density_of_states": 0.499, "work_function_eV": 4.58, "excess_energy_eV_per_atom": 0.758, "excess_energy_per_nominal_surface_J_m2": 2.31}, "PBEsol": {"lengths_scaled_by": 0.9987, "ballistic_conductance_along": {"[010]": {"in_quanta_of_2e2_over_h": 4.5, "per_area_of_the_cross_section_per_fOhm_m2": 0.673, "the_bulk's_per_fOhm_m2": 0.66, "over_the_bulk's": 1.02, "quanta_with_the_chemical_potential_shifted_by_eV": {"-0.2": 4.8, "-0.1": 4.37, "+0.1": 4.55, "+0.2": 4.16}, "conductivity_over_the_bulk's_if_all_states_had_one_lifetime": 0.892}}, "density_of_states_at_the_chemical_potential_per_eV_and_atom_of_the_conductor": 0.535, "the_bulk's_density_of_states": 0.523, "work_function_eV": 4.62, "excess_energy_eV_per_atom": 0.802, "excess_energy_per_nominal_surface_J_m2": 2.46}, "RPBE": {"lengths_scaled_by": 1.0194, "ballistic_conductance_along": {"[010]": {"in_quanta_of_2e2_over_h": 4.31, "per_area_of_the_cross_section_per_fOhm_m2": 0.619, "the_bulk's_per_fOhm_m2": 0.645, "over_the_bulk's": 0.96, "quanta_with_the_chemical_potential_shifted_by_eV": {"-0.2": 4.62, "-0.1": 4.35, "+0.1": 4.46, "+0.2": 4.28}, "conductivity_over_the_bulk's_if_all_states_had_one_lifetime": 0.84}}, "density_of_states_at_the_chemical_potential_per_eV_and_atom_of_the_conductor": 0.564, "the_bulk's_density_of_states": 0.561, "work_function_eV": 4.42, "excess_energy_eV_per_atom": 0.622, "excess_energy_per_nominal_surface_J_m2": 1.83}}, "agreement_on_the_conductance_per_area": {"[010]": {"range_across_methods_as_percent_of_their_mean": 8, "it_is": "within 3% of the bulk's in at least one method"}}, "inside_the_wire": {"about": "In r²SCAN. The shares of the conductance along [010] weigh each state by its projections on the atoms' spheres, which favour d orbitals.", "a_bond_joins_atoms_of_the_ideal_cut_within_A": 2.78, "percent_of_the_bulk's_bonds_lost": 31, "mean_change_in_a_bond's_length_percent": -1.4, "widest_distance_across_between_nuclei_A": 7.2, "percent_of_atoms_that_lost_a_bond": 83, "percent_of_the_conductance_on_those": 81}, "structure_in_r²SCAN": {"repeat_A": [[3.6987, 0.0, 0.0]], "currents'_directions": {"[010]": [1.0, 0.0, 0.0]}, "atoms_A": [["Si", 2.774, 4.567, 7.39], ["Ni", 0.925, 5.724, 8.635], ["Ni", 2.774, 3.993, 9.605], ["Ni", 0.925, 3.312, 8.067], ["Ni", 0.925, 5.139, 6.148], ["Si", 2.774, 7.578, 8.937], ["Ni", 2.774, 6.74, 6.79], ["Si", 0.925, 4.78, 10.728], ["Si", 2.774, 1.717, 9.259], ["Ni", 0.925, 2.499, 10.363], ["Ni", 2.774, 2.09, 6.953], ["Ni", 2.774, 3.796, 5.223], ["Si", 0.925, 2.663, 5.804], ["Ni", 0.925, 8.107, 7.763], ["Ni", 2.774, 6.099, 10.667], ["Ni", 0.925, 7.526, 10.263], ["Si", 0.925, 7.302, 5.687], ["Ni", 0.925, 0.967, 8.249]]}, "notes_on_the_results": {"doubts": ["An atom moved by 0.7 Å from the ideal cut, so this has partly rebuilt itself, and may no longer have the named faces or the crystal's packing."]}, "run_times": ["r²SCAN relaxation of a bulk crystal, in VASP, 2 runs (12 atoms): 238 to 908 s each on 16 vCPUs (AMD EPYC, Intel Xeon).", "r²SCAN bands of a bulk crystal, in VASP (12 atoms): 1,450 s on 32 vCPUs (AMD EPYC).", "PBEsol relaxation of a bulk crystal, in VASP, 2 runs (12 atoms): 142 to 375 s each on 16 vCPUs (AMD EPYC, Intel Xeon).", "PBEsol bands of a bulk crystal, in VASP (12 atoms): 444 s on 32 vCPUs (AMD EPYC).", "RPBE relaxation of a bulk crystal, in VASP, which ended unfinished (12 atoms): 739 s on 16 vCPUs (Intel Xeon).", "RPBE relaxation of a bulk crystal, in VASP (12 atoms): 558 s on 16 vCPUs (AMD EPYC).", "RPBE bands of a bulk crystal, in VASP (12 atoms): 867 s on 32 vCPUs (AMD EPYC).", "PBEsol relaxation of a wire, in VASP, 2 runs (18 atoms): 590 to 651 s each on 32 vCPUs (AMD EPYC).", "r²SCAN relaxation of a wire, in VASP (18 atoms): 1,018 s on 32 vCPUs (AMD EPYC).", "r²SCAN single point of a wire, in VASP, 4 runs (18 atoms): 555 to 1,879 s each on 32 vCPUs (AMD EPYC).", "r²SCAN bands of a wire, in VASP (18 atoms): 874 s on 32 vCPUs (Intel Xeon).", "r²SCAN single point of a bulk crystal, in VASP (12 atoms): 1,026 s on 16 vCPUs (AMD EPYC).", "PBEsol bands of a wire, in VASP (18 atoms): 469 s on 32 vCPUs (Intel Xeon).", "PBEsol single point of a bulk crystal, in VASP (12 atoms): 253 s on 16 vCPUs (Intel Xeon).", "RPBE bands of a wire, in VASP (18 atoms): 841 s on 32 vCPUs (Intel Xeon).", "RPBE single point of a bulk crystal, in VASP (12 atoms): 300 s on 16 vCPUs (Intel Xeon)."]}